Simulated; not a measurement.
{"formula": "Y2Al2SnSi", "space_group": "Amm2", "property": "plasma frequency and Fermi velocity", "method": {"name": "r²SCAN", "program": "The DFT code and BoltzTraP2 26.3.1", "known_error": "In our tests on 28 metals, its plasma frequencies missed the measured ones by 13% in the median and were mostly too high, most of all in the magnets Fe and FeSn, at 1.7 and 2.6 times the measured."}, "notes": ["BoltzTraP2 interpolated the bands from 268 irreducible k-points. The sums over the Fermi surface are at 300 K, without spin–orbit coupling. The plasma frequency is Drude's, unscreened. All electrons are taken to have one mean free path λ, which isn't calculated. Correlations that make electrons heavier are left out."], "values": {"plasma_frequency_eV": 3.94, "rms_fermi_velocity_1e5_m_per_s": 6.76, "resistivity_times_mean_free_path_1e-16_ohm_m2": 22.8, "lowest_plasma_frequency_eV": 3.16, "highest_plasma_frequency_eV": 4.48, "resistivity_times_mean_free_path_along_best_axis_1e-16_ohm_m2": 16.5, "resistivity_times_mean_free_path_along_worst_axis_1e-16_ohm_m2": 33.2}, "structure": {"cell": {"a": 5.907, "b": 4.106, "c": 10.689}, "sites": [["Y", "2a", 0, 0, 0], ["Y", "2b", 0.5, 0, 0.3769], ["Al", "4c", 0.2662, 0, 0.6755], ["Sn", "2a", 0, 0, 0.2884], ["Si", "2b", 0.5, 0, 0.079]], "relaxed_in": "r²SCAN", "starting_structure": "a calculated one from the Open Quantum Materials Database"}, "ground_state": {"method": "r²SCAN", "program": "dft", "energy_above_hull_meV_per_atom": 49, "magnetic_order": "none"}, "notes_on_the_results": {"notes": ["The plasma frequency is 4.48 eV along b, 4.07 along a and 3.16 along c, with a root mean square of 3.94. On their own k-mesh, these sums have 0.28 states per eV and atom at the Fermi level.", "The resistivity times λ is 16.5 × 10⁻¹⁶ Ω m² along b, 24.7 along a and 33.2 along c, with a harmonic mean of 22.8."]}, "run_times": {"this_property": ["r²SCAN single point with band energies (6 atoms, 360 k-points, bands at 120 k-points): 16 s on 4 vCPUs (AMD EPYC).", "r²SCAN single point with band energies, 2 runs (6 atoms, 360 k-points): 6 s (bands at 268 k-points) and 12 s (bands at 320 k-points) on 16 vCPUs (AMD EPYC).", "BoltzTraP2, band interpolation and Boltzmann transport, 2 runs (6 atoms, 4 bands): 7 s (120 irreducible k-points) and 8 s (268 irreducible k-points) on 4 vCPUs (AMD EPYC).", "Together these used 6.9 vCPU-minutes."]}}